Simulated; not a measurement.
{"formula": "C22H14", "space_group": "P2_1", "property": "point defect", "of": {"defect": "C vacancy", "site": ["C", "2a", 0.3959, 0.4555, 0.585]}, "method": {"name": "HSE06 supercell at one k-point, with the atoms held where r²SCAN+rVV10 left them after a search in PBEsol, and corrected for its size", "program": "VASP 6.6.1, with our DFT code for the band gap and the permittivities, and pydefect 0.10.1 for the correction"}, "notes": ["VASP then ran HSE06 on one of the defect's structures and on the perfect cell, with the atoms held. Those are the states that were stable in r²SCAN or might become so, and the hybrid hasn't tested any other charge. The valence-band top is the perfect cell's highest level, moved by r²SCAN's step from its k-point to the true top, and the gap of 3.0 eV is HSE06's by our DFT code.", "Only the nearest neighbours are listed, so longer bonds may be left out.", "The remaining notes are on the crystal's structure and ground state.", "In a crystal of molecules, the gap in r²SCAN+rVV10 was typically 35 to 45% narrower than by G₀W₀ in our tests."], "caution": "Some of these results are doubtful; see the notes after them.", "values": {"host_band_gap_eV": 2.96, "stable_charges": [0], "transition_levels": []}, "structure": {"cell": {"a": 8.33, "b": 5.948, "c": 13.329, "beta": 89.36}, "sites": [["C", "2a", -0.0002, 0.0104, 0.1569], ["C", "2a", 0.0381, 1.0091, 0.2573], ["C", "2a", 0.0534, 0.8377, 0.0931], ["C", "2a", 0.1269, 1, 0.4712], ["C", "2a", 0.1291, 0.8336, 0.2991], ["C", "2a", 0.1419, 0.6631, 0.1317], ["C", "2a", 0.1702, 0.9957, 0.5698], ["C", "2a", 0.1718, 0.8265, 0.4039], ["C", "2a", 0.1796, 0.656, 0.2345], ["C", "2a", 0.2604, 0.6423, 0.4414], ["C", "2a", 0.2614, 0.817, 0.6099], ["C", "2a", 0.2682, 0.4741, 0.275], ["C", "2a", 0.2682, 0.9846, 0.783], ["C", "2a", 0.3064, 0.467, 0.374], ["C", "2a", 0.3051, 0.6372, 0.5454], ["C", "2a", 0.3082, 0.8129, 0.7141], ["C", "2a", 0.3156, 0.9729, 0.8818], ["C", "2a", 0.3959, 0.4555, 0.585], ["C", "2a", 0.3982, 0.6267, 0.7498], ["C", "2a", 0.4047, 0.7885, 0.9163], ["C", "2a", 0.4408, 0.4507, 0.6827], ["C", "2a", 0.4451, 0.6184, 0.8509], ["H", "2a", -0.0033, 0.1464, 0.3039], ["H", "2a", 0.025, 0.8423, 0.014], ["H", "2a", 0.0728, 0.6465, 0.8721], ["H", "2a", 0.0577, 0.1419, 0.4449], ["H", "2a", 0.1334, 0.1338, 0.6176], ["H", "2a", 0.1845, 0.5275, 0.0838], ["H", "2a", 0.199, 0.129, 0.7595], ["H", "2a", 0.2818, 0.1067, 0.9332], ["H", "2a", 0.3059, 0.3397, 0.2252], ["H", "2a", 0.3739, 0.3242, 0.4008], ["H", "2a", 0.4307, 0.3171, 0.5371], ["H", "2a", 0.4403, 0.7789, 0.9942], ["H", "2a", 0.4847, 0.975, 0.1249], ["H", "2a", 0.4904, 0.8101, 0.2889]], "relaxed_in": "r²SCAN+rVV10", "starting_structure": "a measured one from the Crystallography Open Database"}, "ground_state": {"method": "r²SCAN+rVV10", "program": "our DFT code", "energy_above_hull_meV_per_atom": 135, "magnetic_order": "none"}, "notes_on_the_results": {"notes": ["Charges from +2 to −2 were calculated, in a supercell of 144 atoms whose images lie 10.2 Å apart. There, at one mean-value k-point, away from Γ, VASP relaxed ten defect structures with PBEsol, and then, with r²SCAN+rVV10, the best at each charge that the defect held. A relaxation stops, often at its first step in the second functional, once it is predicted to gain under 4 meV more in the first or 8 meV in the second, and that gain is counted. One that runs out of steps may have up to 50 meV left. The size correction (after Kumagai and Oba) uses a static permittivity of 2.8 to 4.9 by axis. Of three sites it is on the one that is lowest at a charge of 0, by 0.40 and 1.86 eV in PBEsol. Its other charges were started only there, and on another site its levels may differ. Of the 22 sites that C has, only three were calculated.", "The defect is neutral at every Fermi level, with no level found in the gap. No positive state was found to be stable in the gap. No negative state was found to be stable in the gap.", "Counting from the valence-band top, the study from r²SCAN+rVV10's energies, in the same gap, has no level in the gap.", "At a charge of 0, one H atom nearby moves 1.8 Å, into the empty site, and then has 1 C at 1.10 Å, while 2 other H atoms move 1.0 to 1.5 Å, and 3 atoms have between them formed 1 C–H bond of 1.10 Å and 1 C–C bond of 1.51 Å.", "HSE06 often makes so wide a gap too narrow, by a few tenths of an eV or, in the widest, by over 2 eV, so levels may lie further from one edge or both than is given, and one just inside the true gap may be missed."], "on_the_method": {"known_error": "This sort of defect wasn't checked systematically, but donors' levels deeper than 0.1 eV were 0.3 eV from measured ones on average, and anion vacancies' 0.5 eV."}}, "run_times": {"this_property": ["Our DFT code, r²SCAN single point, 2 runs (72 atoms): 16 s (18 k-points) and 21 s (60 k-points) on 16 vCPUs.", "Our DFT code, r²SCAN single point with band energies, 4 runs (72 atoms): from 16 s (32 k-points, bands at 4 k-points) to 39 s (18 k-points, bands at 23 k-points) on 16 vCPUs, summing to 1.8 min.", "Our DFT code, HSE06 single point with band energies (72 atoms, 18 k-points, bands at 1 k-point): 5.2 min on 32 vCPUs (Intel Xeon).", "Our DFT code, r²SCAN DFPT Γ-point phonons, permittivity and Born charges with their ground state (72 atoms, 24 k-points, further k-points of its own for the field's response): 4.0 min on 16 vCPUs (AMD EPYC).", "pydefect, finite-size charge corrections, 9 runs: 3 s each on 4 vCPUs, summing to 27 s.", "Its runs, timed or not, include those on the perfect crystal, and the semilocal search for the defect's structures."]}}